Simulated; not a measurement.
{"material": "amorphous SiO₂/largely crystalline HfO₂ with an oxide layer of 75% V and 25% Lu", "family": "dipole layers between amorphous silica and largely crystalline hafnia", "design": {"dopant": "Lu", "codopant": "V", "share": 75}, "added_cations_1e14_per_cm2": {"Lu": 1.81, "V": 5.44}, "method": "Learned potentials made this structure. NEP89 quenched the two films, and PET-MAD relaxed them, and then, with every mass set to 25 u, melted the middle of the stack at 5000 K, held it at 3200 K for 4.5 ps, cooled it to 1400 K in 9 ps and then to 100 K, and relaxed it. r²SCAN at 500 eV (PAW, Γ point, dipole correction) then relaxed it for up to 12 steps, towards 0.12 eV/Å. Atoms tagged 0 stayed where the potentials put them, and those tagged 2 moved as one body. The undoped stacks' and crystalline oxides' values were calculated beforehand in the DFT code, with the same PAW files. A threshold shift is the vacuum step of a blank, which is the same stack with a layer of HfO₂, less this stack's.", "check_against_measurements": "This method missed its check: for six elements, differences between mean shifts were 0.32 V off, where 0.25 was allowed and predicting no change gives 0.44. That supports a large change's direction, and not its size. The other quantities are unchecked. No measured shift was compared for Lu. No measured shift was compared for V.", "limits": "There is no silicon channel, gate metal or fixed charge, and the layer was put at the interface by hand. The potentials have no explicit long-range electrostatics. PET-MAD's energies favour large dipoles more than r²SCAN's do, so it probably exaggerates differences between layers. The slab's free faces can set its gap. The melt's height is fixed by an assumed volume for each oxide, which the added thickness mostly repeats.", "note": "This is one small glass. Its step scatters from glass to glass by 0.6 to 1.2 V, depending on the layer, so only the mean of many is a prediction. A state's shares are as the DFT code divides it among the atoms, and another division would give other shares.", "zero_of_the_shifts": "The blank only adds HfO₂ to HfO₂, which should shift nothing, yet its vacuum step lies 0.26 ± 0.05 V from that of the stack with no layer, for an unknown cause. So the zero of these shifts is unsure by about that much, and those from the blank were mostly more negative than the measured ones. This layer's mean shift is negative from the blank and positive from the stack with no layer, so the calculation doesn't show which way it moves a threshold.", "threshold_shift_of_all_cells_V": {"mean": -0.112, "standard_error": 0.066, "cells": 127, "mean_from_the_stack_with_no_layer": 0.15}, "r2SCAN": {"vacuum_step_hafnia_less_silica_eV": -1.006, "slab_gap_eV": 1.767, "highest_filled_state_shares": {"Si": 0.0, "O": 0.94, "Hf": 0.05, "V": 0.0, "Lu": 0.0}, "lowest_empty_state_shares": {"Si": 0.01, "O": 0.27, "Hf": 0.01, "V": 0.7, "Lu": 0.01}, "threshold_shift_V": -0.154, "largest_force_left_eV_per_angstrom": 0.084, "dopants": {"Lu": {"effective_coordination_number": 5.39, "oxygen_bond_angstrom": 2.196, "share_of_its_oxygens_on_Si": 0.27, "share_of_its_oxygens_on_Hf": 0.73}, "V": {"effective_coordination_number": 3.63, "oxygen_bond_angstrom": 1.705, "share_of_its_oxygens_on_Si": 0.09, "share_of_its_oxygens_on_Hf": 0.68}}, "Si_O_Si_bridges": 44, "oxygens_on_one_Si": 8, "O_O_bonds": 0}, "structure_from_the_learned_potentials": {"cell_angstrom": [10.5, 10.5, 30.0], "elements": "Si Si O O Si O Si O Si Si O O O O O O Si O O Si O O Si O O O O O Si O O O O Si O O Si Si O O Si O Si Si O O Si Si O O O O O O Si O O O O O O O Si O O Si O Si Si O O Si O O O O O O Hf O Hf O O O Hf O O O O O O O Hf O O Hf O O O Hf O Hf Hf Hf Hf O Hf O Hf Hf O Hf O O O O O Hf O O Hf Hf O O Hf Hf O O O O O O O O O Hf Hf O O O Hf O Hf Hf O V V O O Lu O V O V O O O O O O O Lu V O O O O O O V", "tags": "01010000111000011101111001001111111001100001110001010110001110011110111022211112211121111122122211112122122121122121211221212111121112221121111211111111111111111111111111", "positions_angstrom": [[4.026, 0.804, 6.104], [8.656, 4.739, 10.169], [7.85, 9.579, 5.257], [8.027, 6.191, 9.845], [6.425, 9.243, 6.015], [7.815, 1.216, 8.471], [9.622, 6.257, 5.933], [5.628, 2.714, 8.751], [5.044, 8.014, 10.802], [2.821, 2.496, 10.662], [1.902, 5.508, 11.805], [0.784, 2.546, 5.412], [5.471, 4.987, 5.464], [0.204, 5.222, 5.232], [9.85, 6.064, 7.551], [5.898, 7.693, 9.474], [7.1, 2.368, 9.35], [2.016, 9.741, 9.296], [6.724, 6.075, 7.525], [6.594, 6.311, 9.096], [10.225, 4.722, 9.798], [3.556, 3.82, 10.112], [1.681, 4.213, 12.724], [9.876, 7.841, 5.586], [8.093, 5.905, 5.423], [4.622, 9.561, 10.714], [2.8, 4.302, 5.352], [1.184, 4.244, 7.425], [7.408, 7.946, 12.922], [7.022, 2.188, 10.974], [1.717, 6.096, 9.137], [2.064, 1.863, 9.387], [8.268, 4.374, 11.753], [4.722, 4.028, 9.031], [5.662, 5.138, 9.704], [3.598, 0.368, 7.637], [8.024, 10.09, 8.381], [2.185, 6.572, 10.637], [6.001, 7.802, 12.111], [4.524, 2.376, 5.947], [1.084, 0.961, 5.716], [5.212, 10.276, 5.631], [9.383, 9.387, 5.827], [8.956, 9.633, 11.218], [7.67, 6.507, 13.652], [3.947, 1.522, 11.266], [1.238, 4.073, 5.813], [2.177, 0.593, 8.426], [4.113, 4.438, 7.604], [9.74, 2.284, 15.606], [6.049, 7.687, 5.616], [3.734, 7.049, 10.765], [2.629, 0.649, 5.235], [8.091, 9.533, 9.864], [7.251, 3.096, 12.314], [6.734, 9.429, 7.617], [9.28, 9.691, 7.432], [1.032, 0.646, 7.303], [8.03, 3.669, 9.146], [1.741, 2.894, 11.778], [1.252, 7.837, 10.986], [10.432, 10.447, 5.134], [4.257, 4.004, 6.047], [8.543, 0.286, 12.232], [7.387, 9.174, 14.038], [1.424, 9.41, 10.76], [10.453, 10.018, 10.815], [0.467, 5.274, 8.445], [3.918, 0.003, 11.838], [8.69, 8.21, 11.958], [2.346, 10.07, 11.91], [6.55, 6.152, 5.93], [5.45, 9.8, 24.054], [7.916, 8.381, 22.711], [2.9, 9.924, 24.167], [1.335, 10.008, 20.538], [0.99, 7.381, 17.537], [0.23, 1.19, 22.214], [0.812, 1.159, 19.492], [10.423, 9.952, 24.21], [9.752, 1.377, 23.857], [3.562, 6.409, 16.824], [0.192, 8.228, 22.167], [7.751, 2.661, 17.633], [9.518, 4.715, 23.724], [10.261, 6.612, 13.927], [8.746, 4.836, 15.277], [7.196, 7.016, 17.768], [0.654, 10.013, 18.114], [0.163, 4.752, 21.986], [3.011, 6.581, 24.095], [7.94, 4.529, 22.54], [0.662, 4.659, 19.849], [0.515, 3.04, 24.004], [8.384, 6.407, 24.185], [6.671, 9.985, 22.484], [2.769, 8.025, 14.852], [1.892, 1.926, 16.136], [5.395, 5.006, 22.076], [7.727, 2.992, 15.766], [5.479, 1.325, 22.248], [3.723, 1.305, 17.104], [4.155, 8.264, 23.605], [1.844, 3.036, 22.478], [7.453, 8.032, 19.347], [2.667, 8.29, 22.191], [1.556, 9.987, 22.561], [2.351, 4.863, 18.751], [4.206, 1.077, 23.858], [7.581, 1.096, 18.935], [8.117, 2.526, 13.562], [9.577, 8.056, 23.762], [0.324, 6.467, 24.066], [6.169, 4.388, 15.57], [2.745, 4.829, 22.25], [5.214, 5.191, 18.555], [5.732, 1.768, 24.866], [8.674, 0.462, 14.179], [9.476, 8.169, 19.19], [8.602, 2.987, 24.566], [6.881, 6.356, 22.668], [5.978, 4.435, 20.241], [7.99, 0.897, 23.136], [6.659, 2.568, 20.207], [4.274, 4.964, 23.759], [4.61, 3.513, 14.565], [9.878, 5.384, 18.397], [9.274, 7.179, 16.323], [3.834, 3.583, 16.782], [3.431, 3.041, 23.928], [7.03, 10.1, 20.455], [7.086, 6.388, 20.57], [4.654, 1.699, 15.27], [5.503, 6.793, 24.042], [2.685, 1.172, 22.336], [1.638, 6.491, 22.497], [9.666, 9.145, 17.1], [5.446, 8.519, 19.038], [5.963, 4.32, 24.546], [9.378, 1.269, 19.628], [4.672, 1.582, 20.181], [9.874, 9.946, 15.33], [0.943, 8.325, 19.559], [6.792, 2.834, 23.626], [0.395, 2.864, 18.098], [4.326, 8.582, 20.252], [3.716, 4.981, 17.769], [5.813, 3.504, 12.953], [0.132, 4.205, 13.284], [7.065, 6.401, 15.829], [0.818, 4.749, 16.199], [0.608, 2.945, 16.432], [2.986, 7.956, 19.429], [10.485, 6.131, 16.994], [3.901, 9.817, 16.541], [4.241, 3.455, 20.35], [2.847, 4.098, 13.849], [2.867, 1.41, 18.896], [4.033, 10.173, 20.627], [7.978, 9.889, 17.807], [5.297, 8.16, 21.844], [5.594, 10.148, 14.963], [9.337, 5.372, 13.702], [7.207, 1.017, 15.391], [1.15, 6.489, 20.435], [1.322, 2.905, 20.503], [5.383, 1.203, 18.308], [5.368, 7.876, 15.417], [4.664, 10.361, 13.213], [3.769, 8.044, 16.064]]}, "structure_after_r2SCAN": {"cell_angstrom": [10.5, 10.5, 30.0], "elements": "Si Si O O Si O Si O Si Si O O O O O O Si O O Si O O Si O O O O O Si O O O O Si O O Si Si O O Si O Si Si O O Si Si O O O O O O Si O O O O O O O Si O O Si O Si Si O O Si O O O O O O Hf O Hf O O O Hf O O O O O O O Hf O O Hf O O O Hf O Hf Hf Hf Hf O Hf O Hf Hf O Hf O O O O O Hf O O Hf Hf O O Hf Hf O O O O O O O O O Hf Hf O O O Hf O Hf Hf O V V O O Lu O V O V O O O O O O O Lu V O O O O O O V", "tags": "01010000111000011101111001001111111001100001110001010110001110011110111022211112211121111122122211112122122121122121211221212111121112221121111211111111111111111111111111", "positions_angstrom": [[4.026, 0.804, 6.104], [8.632, 4.741, 10.162], [7.85, 9.579, 5.257], [8.011, 6.199, 9.839], [6.425, 9.243, 6.015], [7.815, 1.216, 8.471], [9.622, 6.257, 5.933], [5.628, 2.714, 8.751], [4.99, 7.988, 10.785], [2.802, 2.495, 10.66], [1.808, 5.502, 11.793], [0.784, 2.546, 5.412], [5.471, 4.987, 5.464], [0.204, 5.222, 5.232], [9.85, 6.064, 7.551], [5.85, 7.688, 9.457], [7.093, 2.363, 9.345], [1.999, 9.748, 9.301], [6.724, 6.075, 7.525], [6.577, 6.316, 9.092], [10.207, 4.724, 9.797], [3.559, 3.81, 10.123], [1.564, 4.202, 12.696], [9.876, 7.841, 5.586], [8.093, 5.905, 5.423], [4.547, 9.53, 10.716], [2.8, 4.302, 5.352], [1.184, 4.244, 7.425], [7.334, 7.911, 12.91], [6.98, 2.168, 10.962], [1.709, 6.095, 9.133], [2.063, 1.87, 9.373], [8.184, 4.371, 11.733], [4.718, 4.023, 9.032], [5.658, 5.135, 9.704], [3.598, 0.368, 7.637], [8.024, 10.09, 8.381], [2.146, 6.562, 10.64], [5.939, 7.76, 12.09], [4.524, 2.376, 5.947], [1.084, 0.961, 5.716], [5.212, 10.276, 5.631], [9.383, 9.387, 5.827], [8.908, 9.606, 11.222], [7.574, 6.451, 13.62], [3.905, 1.505, 11.284], [1.238, 4.073, 5.813], [2.177, 0.593, 8.426], [4.113, 4.438, 7.604], [9.524, 2.169, 15.513], [6.049, 7.687, 5.616], [3.699, 7.005, 10.771], [2.629, 0.649, 5.235], [8.048, 9.527, 9.866], [7.148, 3.105, 12.285], [6.734, 9.429, 7.617], [9.28, 9.691, 7.432], [1.032, 0.646, 7.303], [8.022, 3.663, 9.142], [1.692, 2.887, 11.751], [1.23, 7.838, 10.98], [10.432, 10.447, 5.134], [4.257, 4.004, 6.047], [8.516, 0.255, 12.25], [7.269, 9.113, 14.038], [1.378, 9.41, 10.75], [10.396, 9.986, 10.788], [0.467, 5.274, 8.445], [3.852, -0.021, 11.836], [8.626, 8.183, 11.962], [2.271, 10.085, 11.913], [6.55, 6.152, 5.93], [4.989, 9.705, 24.037], [7.454, 8.286, 22.694], [2.439, 9.828, 24.15], [0.903, 9.913, 20.529], [0.546, 7.233, 17.555], [-0.221, 1.104, 22.215], [0.505, 1.039, 19.403], [9.962, 9.856, 24.193], [9.29, 1.282, 23.84], [3.223, 6.44, 16.785], [-0.277, 8.111, 22.134], [7.5, 2.582, 17.61], [9.057, 4.619, 23.707], [10.147, 6.555, 14.02], [8.62, 4.777, 15.314], [6.799, 6.955, 17.727], [0.293, 9.85, 18.117], [-0.284, 4.63, 21.963], [2.55, 6.486, 24.078], [7.478, 4.434, 22.523], [0.282, 4.538, 19.789], [0.054, 2.945, 23.986], [7.923, 6.311, 24.168], [6.21, 9.89, 22.467], [2.569, 7.996, 14.71], [1.685, 1.857, 15.98], [4.936, 4.922, 22.053], [7.527, 2.935, 15.757], [5.018, 1.23, 22.231], [3.48, 1.276, 17.014], [3.693, 8.168, 23.588], [1.383, 2.941, 22.461], [7.013, 7.936, 19.316], [2.206, 8.195, 22.174], [1.095, 9.892, 22.544], [1.98, 4.77, 18.689], [3.745, 0.982, 23.841], [7.264, 1.027, 18.924], [7.975, 2.526, 13.543], [9.116, 7.961, 23.745], [-0.137, 6.371, 24.049], [5.98, 4.345, 15.545], [2.284, 4.733, 22.233], [4.771, 5.151, 18.582], [5.271, 1.672, 24.849], [8.591, 0.469, 14.191], [9.028, 8.078, 19.21], [8.141, 2.891, 24.549], [6.419, 6.26, 22.65], [5.548, 4.337, 20.237], [7.529, 0.801, 23.119], [6.288, 2.487, 20.181], [3.813, 4.869, 23.742], [4.466, 3.477, 14.5], [9.504, 5.194, 18.285], [8.888, 7.109, 16.298], [3.547, 3.59, 16.698], [2.97, 2.946, 23.911], [6.58, 10.068, 20.427], [6.635, 6.31, 20.55], [4.537, 1.684, 15.243], [5.042, 6.698, 24.024], [2.223, 1.077, 22.319], [1.177, 6.396, 22.48], [9.285, 9.025, 17.099], [5.006, 8.454, 18.999], [5.502, 4.224, 24.528], [9.069, 1.232, 19.568], [4.331, 1.462, 20.12], [9.655, 9.862, 15.387], [0.489, 8.21, 19.587], [6.331, 2.739, 23.609], [0.153, 2.704, 17.976], [3.897, 8.507, 20.224], [3.332, 4.97, 17.698], [5.691, 3.512, 12.9], [0.009, 4.179, 13.236], [6.799, 6.365, 15.759], [0.607, 4.656, 16.184], [0.398, 2.856, 16.326], [2.55, 7.862, 19.451], [10.106, 5.988, 16.909], [3.662, 9.792, 16.422], [3.855, 3.314, 20.337], [2.698, 4.098, 13.848], [2.552, 1.309, 18.781], [3.584, 10.098, 20.588], [7.595, 9.819, 17.776], [4.841, 8.089, 21.824], [5.478, 10.092, 14.982], [9.216, 5.33, 13.734], [7.075, 0.971, 15.358], [0.716, 6.356, 20.411], [0.936, 2.796, 20.456], [5.089, 1.16, 18.237], [5.145, 7.83, 15.347], [4.586, 10.318, 13.214], [3.525, 8.024, 15.957]]}, "run_times": ["melt and quench of 2 cells with the learned potential PET-MAD, 64 runs (170 atoms): 2,165 to 5,495 s each on 4 vCPUs (AMD EPYC, Intel Xeon).", "r²SCAN relaxation, 128 runs (170 atoms): 115 to 897 s each on 16 vCPUs (AMD EPYC, Intel Xeon).", "HSE06 single point, 4 runs (170 atoms): 672 to 1,406 s each on 16 vCPUs (AMD EPYC, Intel Xeon)."]}